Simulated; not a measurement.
{"formula": "TiCo3Ga2", "space_group": "P-3m1", "property": "Bader charges", "method": {"name": "r²SCAN, with Bader's analysis of the density", "program": "our DFT code", "known_error": "In our tests on over 100 crystals, our DFT code's and VASP's mean charges of an element differed by 0.01 e in the median, and by about 0.3 e at most, in perchlorates, where our DFT code's match a calculation with all the electrons."}, "notes": ["Sites are numbered by element in the order of the structure's list, and are given only where an element's atoms differ by 0.05 e or more.", "A Bader charge is not an oxidation state: in a salt it's usually smaller, and in an alloy it also counts how the atoms share the space.", "Our own script averages the atoms' charges, and gives any maximum of the density on a bond between two like atoms of a non-metal or metalloid to those atoms.", "Electrons between the atoms, as in an electride, count as an atom's unless the density has a maximum there.", "The remaining notes are on the crystal's structure and ground state.", "r²SCAN puts the magnetic metals Cr, Fe and Co too low in energy beside many of their compounds, so one that has been made can seem unstable, most of all where that element is among its competing phases.", "r²SCAN can give a metal moments that are too large, or that the real one lacks, and can choose the wrong order."], "caution": "The crystal's structure or ground state is in some doubt; see the notes after the results.", "structure": {"cell": {"a": 4.092, "c": 10.011}, "sites": [["Ti", "2d", "1/3", "2/3", 0.1683], ["Co", "2c", 0, 0, 0.2526], ["Co", "2d", "1/3", "2/3", 0.4182], ["Co", "2d", "1/3", "2/3", 0.9165], ["Ga", "1a", 0, 0, 0], ["Ga", "1b", 0, 0, 0.5], ["Ga", "2d", "1/3", "2/3", 0.669]], "relaxed_in": "r²SCAN", "starting_structure": "a calculated one from the Alexandria database"}, "values": {"mean_charges_e": {"Ti": 1.36, "Co": -0.54, "Ga": 0.12}, "charges_of_unlike_sites_e": {"Co1": -0.56, "Co2": -0.4, "Co3": -0.65, "Ga1": -0.03, "Ga2": 0.3, "Ga3": 0.11}, "mean_basin_volumes_Å3": {"Ti": 9.1, "Co": 12.9, "Ga": 12.3}}, "ground_state": {"method": "r²SCAN", "program": "our DFT code", "energy_above_hull_meV_per_atom": 8, "magnetic_order": "antiferromagnetic"}, "notes_on_the_results": {"notes": ["The remaining notes are on the crystal's structure and ground state.", "In its magnetic order, a distortion strains the crystal by up to 2.5% and shifts atoms by up to 0.02 Å, which is averaged out in the structure that is given."]}, "run_times": {"this_property": ["Our DFT code, r²SCAN single point with Bader charges (24 atoms, 288 k-points, spin-polarised): 95 s on 16 vCPUs (AMD EPYC)."]}}